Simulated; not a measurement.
{"formula": "C18H18SiSn", "space_group": "P-1", "property": "orbital make-up of the electronic states", "method": {"name": "r²SCAN+rVV10, with Löwdin's projections of the states", "program": "our DFT code", "known_error": "In our tests on 61 crystals, our DFT code and VASP agreed within 0.05 eV on a centre and 1 point on a share nine times in ten, but another choice of orbitals often changes a share by 10 to 60% of itself, and typically moves a centre by 0.1 eV, or by 0.3 for an early metal's d and 0.7 for a metal's p."}, "notes": ["Our DFT code projects the states on free atoms' orbitals, made orthogonal by Löwdin's method, and our own script averages over energy, so counts and shares are approximate.", "A shell's centre is the mean energy of the middle 80% of its filled states, over all its element's atoms, and its marks are the means around their 10% and 90% points. Its count includes its share of the bonds, so a formally empty shell has one too.", "The shares of the highest filled and the lowest empty state are means over any states that are degenerate with them. Those within 0.3 eV can differ, since a flatter band nearby can outweigh that state.", "The rest of the states lies in shells that aren't named, such as most elements' outer s, or in no orbital, as between the atoms.", "These states are calculated without spin–orbit coupling, which would split Sn 5p.", "The remaining notes are on the crystal's structure and ground state.", "In a crystal of molecules, the gap in r²SCAN+rVV10 was typically 35 to 45% narrower than by G₀W₀ in our tests."], "structure": {"cell": {"a": 9.543, "b": 9.631, "c": 10.403, "alpha": 72.58, "beta": 64.66, "gamma": 73.9}, "sites": [["Sn", "2i", 0.1566, 0.2065, 0.0727], ["Si", "2i", 0.2839, 0.3877, 0.1087], ["C", "2i", 0.0931, 0.7192, 0.8345], ["C", "2i", 0.0927, 0.2208, 0.802], ["C", "2i", 0.126, 0.2123, 0.6602], ["C", "2i", 0.1528, 0.5863, 0.7859], ["C", "2i", 0.181, 0.9803, 0.3465], ["C", "2i", 0.1994, 0.8039, 0.8187], ["C", "2i", 0.213, 0.9927, 0.1995], ["C", "2i", 0.2122, 0.1829, 0.8566], ["C", "2i", 0.212, 0.8443, 0.4342], ["C", "2i", 0.2759, 0.7182, 0.3754], ["C", "2i", 0.2785, 0.8654, 0.1416], ["C", "2i", 0.2801, 0.1666, 0.5712], ["C", "2i", 0.3095, 0.729, 0.2292], ["C", "2i", 0.3145, 0.5389, 0.7224], ["C", "2i", 0.3608, 0.7563, 0.7562], ["C", "2i", 0.3663, 0.1353, 0.7663], ["C", "2i", 0.4, 0.1282, 0.6242], ["C", "2i", 0.4185, 0.6243, 0.7076], ["H", "2i", 0.0281, 0.7423, 0.1301], ["H", "2i", 0.0315, 0.2414, 0.6201], ["H", "2i", 0.0736, 0.5178, 0.7964], ["H", "2i", 0.1294, 0.0773, 0.3948], ["H", "2i", 0.1573, 0.9087, 0.8535], ["H", "2i", 0.1867, 0.8366, 0.548], ["H", "2i", 0.2327, 0.5444, 0.0478], ["H", "2i", 0.2324, 0.3709, 0.2691], ["H", "2i", 0.2996, 0.6123, 0.4441], ["H", "2i", 0.305, 0.8712, 0.0278], ["H", "2i", 0.3068, 0.1608, 0.4603], ["H", "2i", 0.3606, 0.6312, 0.1829], ["H", "2i", 0.3585, 0.4355, 0.685], ["H", "2i", 0.4414, 0.8235, 0.7447], ["H", "2i", 0.4582, 0.3524, 0.0485], ["H", "2i", 0.4622, 0.106, 0.8049], ["H", "2i", 0.4556, 0.4107, 0.3429], ["H", "2i", 0.4796, 0.9061, 0.4456]], "relaxed_in": "r²SCAN+rVV10", "starting_structure": "a measured one from the Crystallography Open Database"}, "values": {"filled_shells": {"Sn 5s": {"electrons_per_atom": 1.1, "centre_eV": -6.31, "lower_mark_eV": -10.5, "upper_mark_eV": -3.0}, "Sn 5p": {"electrons_per_atom": 2.1, "centre_eV": -2.02, "lower_mark_eV": -9.2, "upper_mark_eV": -0.3}, "Si 3p": {"electrons_per_atom": 2.6, "centre_eV": -2.23, "lower_mark_eV": -3.9, "upper_mark_eV": -0.3}, "C 2p": {"electrons_per_atom": 3.2, "centre_eV": -4.21, "lower_mark_eV": -10.6, "upper_mark_eV": -0.4}, "H 1s": {"electrons_per_atom": 0.8, "centre_eV": -4.68, "lower_mark_eV": -8.8, "upper_mark_eV": -2.1}}, "shares_within_0.3_eV_of_the_valence_band_top_percent": {"C 2p": 82, "Si 3p": 7, "Sn 5p": 5, "H 1s": 3, "the rest": 3}, "shares_within_0.3_eV_of_the_conduction_band_bottom_percent": {"C 2p": 80, "Sn 5p": 5, "Si 3p": 2, "H 1s": 2, "the rest": 10}, "shares_of_the_highest_filled_state_percent": {"C 2p": 71, "Si 3p": 14, "Sn 5p": 8, "H 1s": 3, "the rest": 4}, "shares_of_the_lowest_empty_state_percent": {"C 2p": 75, "Sn 5p": 8, "Si 3p": 4, "H 1s": 2, "the rest": 10}}, "ground_state": {"method": "r²SCAN+rVV10", "program": "our DFT code", "energy_above_hull_meV_per_atom": 226, "magnetic_order": "none"}, "notes_on_the_results": {"notes": ["Energies are from the valence-band top, and states are counted down to −12 eV, or −17 for Sn 5s, Sn 5p, Si 3p and C 2p. A shell may have gaps between its marks, so its centre is a mean and needn't be a level. Weight in a distant band can pull a mark far out, and the centre too."]}, "run_times": {"this_property": ["Our DFT code, r²SCAN+rVV10 single point with density of states (76 atoms, 3×3×3 k-mesh, 252-point k-mesh for the density of states): 5.8 min on 16 vCPUs (Intel Xeon)."]}}